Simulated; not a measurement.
{"formula": "MgPd4P2", "space_group": "Cmmm", "property": "optical response and colour of a metal", "method": {"name": "r²SCAN", "program": "dft", "known_error": "In our tests on 21 metals, its reflectance near 633 nm missed the measured one by 4 percentage points in the median, but by 19 to 28 in copper, TiN and AuAl₂, and in an earlier test by 38 in VN."}, "notes": ["The spectrum is that of independent particles, without local fields or spin–orbit coupling. The free electrons' damping isn't calculated, but taken as 0.1 eV. The transitions between bands are smeared by 0.1 eV, and their lifetimes, which would smooth peaks and dips, are left out.", "A reflectance is a flat surface's at normal incidence, and the colour is that of its mirror reflection in daylight. They and ε are means over polarisations. The film is free-standing and has that mean ε, and the sunlight is AM1.5G. The sphere is far smaller than the wavelength, and a value for a range is a mean over photon energy.", "The lowest plasmon is taken as the first energy at which ε₁ rises through zero with an ε₂ under 2, or under 5 if that zero is sharp. The strongest peak of energy loss can lie far higher. Over 8 eV ε₁ often grazes zero, so the plasmon can be many eV wide, and another zero could have counted. Its energy hasn't been tested against measurement."], "values": {"unscreened_plasma_energy_of_free_electrons_eV": 3.92, "least_unscreened_plasma_energy_over_polarisations_eV": 3.38, "polarisation_of_plasmon_and_onset": "along c", "lowest_plasmon_eV": 15.9, "interband_onset_eV": null, "reflectance_percent": {"450 nm": 49, "550 nm": 48, "633 nm": 57, "650 nm": 58}, "permittivity_at_633_nm": {"ε1": -5.3, "ε2": 14}, "interband_ε2": {"0.5 eV": 39, "0.75 eV": 37, "1 eV": 42, "1.25 eV": 37, "1.5 eV": 24, "2 eV": 13, "3 eV": 11, "5 eV": 5.6}, "plasmonic_quality_−ε1/ε2_at_633_nm": 0.37, "colour_CIELAB": {"L*": 76, "a*": 5, "b*": 2, "C*": 5}, "sunlight_absorbed_by_an_opaque_piece_percent": 41, "daylight_through_a_10_nm_film_percent": 33, "width_of_hyperbolic_range_eV": 0.0, "absorption_of_a_small_sphere_in_water_um2_per_um3": {"400 to 700 nm": 20, "700 to 1350 nm": 5.1}, "mean_interband_ε2_from_800_to_2500_nm": 36}, "structure": {"cell": {"a": 4.15, "b": 12.418, "c": 4.202}, "sites": [["Mg", "2a", 0, 0, 0], ["Pd", "4i", 0, 0.336, 0], ["Pd", "4j", 0, 0.1698, 0.5], ["P", "4j", 0, 0.4136, 0.5]], "relaxed_in": "r²SCAN", "starting_structure": "a calculated one from the Alexandria database"}, "ground_state": {"method": "r²SCAN", "program": "dft", "energy_above_hull_meV_per_atom": 35, "magnetic_order": "none"}, "notes_on_the_results": {"notes": ["The free electrons' plasma energy is 3.92 eV (4.1 along a, 3.4 along b and 4.3 along c). The plasmon is given for light polarised along c, where the crystal conducts best. That polarisation's ε₁ first rises through zero at 2.13 eV, but with an ε₂ of 12 that is too damped to count as a plasmon. The lowest zero that is sharp, or has little loss, is the plasmon at 15.90 eV.", "For light polarised along c, the ε₂ of the transitions between bands is already over 1 at 0.3 eV, the lowest energy that is looked at, so no onset is given. A clear window, in which it stays under 1 just above the plasmon, is looked for only where the plasmon lies under 5 eV.", "At 633 nm, depending on the polarisation, it reflects 58% along a, 60% along b and 52% along c, a contrast of 8 points.", "The absorption of a small sphere of it in water has no strong, clear peak between 0.5 and 5 eV, but rises to 66 μm² per μm³ by 5 eV. The sphere's plasmon needs ε₁ near −3.5 and a small ε₂.", "From 4.04 eV to 5.23 eV, ε₁ is negative for one polarisation and positive for another, and that is the widest of several such stretches. But to count as hyperbolic it has to be larger in size than ε₂ in both, and no such range is 0.05 eV wide. Within that stretch it comes nearest at 4.28 eV, where ε is −0.34 + 5.8i along a, 1.4 + 5.9i along b and −1.5 + 6.0i along c."]}, "run_times": {"this_property": ["r²SCAN single point with independent-particle optics (7 atoms, 540 k-points, 270-point k-mesh for the optics, 102 bands, k·p interpolation between the k-points): 64 s on 4 vCPUs (AMD EPYC)."]}}